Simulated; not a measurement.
{"formula": "Ni4Cu7Zn", "space_group": "P-1", "property": "plasma frequency and Fermi velocity", "method": {"name": "r²SCAN", "program": "The DFT code and BoltzTraP2 26.3.1", "known_error": "In our tests on 28 metals, its plasma frequencies missed the measured ones by 13% in the median and were mostly too high, most of all in the magnets Fe and FeSn, at 1.7 and 2.6 times the measured."}, "notes": ["The sums over the Fermi surface are at 300 K, without spin–orbit coupling. The plasma frequency is Drude's, unscreened. All electrons are taken to have one mean free path λ, which isn't calculated. Correlations that make electrons heavier are left out."], "caution": "Some of these results are doubtful; see the notes after them.", "structure": {"cell": {"a": 4.335, "b": 5.029, "c": 6.63, "alpha": 100.29, "beta": 109.27, "gamma": 90.16}, "sites": [["Ni", "2i", 0.163, 0.9138, 0.665], ["Ni", "2i", 0.335, 0.3325, 0.3329], ["Cu", "1a", 0, 0, 0], ["Cu", "2i", 0.1681, 0.4158, 0.6636], ["Cu", "2i", 0.3348, 0.8362, 0.3368], ["Cu", "2i", 0.4992, 0.2464, 0.0006], ["Zn", "1c", 0, 0.5, 0]], "relaxed_in": "r²SCAN", "starting_structure": "a calculated one from the Alexandria database"}, "values": {"plasma_frequency_eV": 4.94, "rms_fermi_velocity_1e5_m_per_s": 4.26, "resistivity_times_mean_free_path_1e-16_ohm_m2": 9.16, "lowest_plasma_frequency_eV": 4.77, "highest_plasma_frequency_eV": 5.16, "resistivity_times_mean_free_path_along_best_axis_1e-16_ohm_m2": 8.46, "resistivity_times_mean_free_path_along_worst_axis_1e-16_ohm_m2": 9.94}, "ground_state": {"method": "r²SCAN", "program": "dft", "energy_above_hull_meV_per_atom": 45, "magnetic_order": "none"}, "notes_on_the_results": {"notes": ["The plasma frequency is 5.16 eV at 24° from [110], 4.88 at 30° from [1−11] and 4.77 at 20° from c, with a root mean square of 4.94. On their own k-mesh, these sums have 0.58 states per eV and atom at the Fermi level.", "The resistivity times λ is 8.46 × 10⁻¹⁶ Ω m² at 22° from [110], 9.18 at 13° from [1−10] and 9.94 at 9° from c, with a harmonic mean of 9.16.", "A check of the slopes at some points suggests that the interpolation makes the plasma frequency about 4% too low."]}, "run_times": {"this_property": ["r²SCAN single point with band energies, 40 runs (12 atoms, 384 k-points): from 18 s (bands at 410 k-points) to 79 s (bands at 703 k-points) on 16 vCPUs, summing to 28 min.", "BoltzTraP2, band interpolation and Boltzmann transport, 3 runs (12 atoms): from 12 s (10 bands, 272 irreducible k-points) to 29 s (10 bands, 2,107 irreducible k-points) on 4 vCPUs (Intel Xeon), summing to 61 s.", "BoltzTraP2, band interpolation and Boltzmann transport, 2 runs (12 atoms, 11 bands): 1.8 min (6,482 irreducible k-points) and 9.8 min (13,796 irreducible k-points) on 32 vCPUs.", "Together these used 14 vCPU-hours."]}}